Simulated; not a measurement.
{"kind": "a ferroelectric domain wall's energy and its barrier to moving", "material": "HfO₂", "phase": "the polar orthorhombic phase (Pca2₁), with its long axis a, its polar and spacer layers of oxygen stacked along b, and its polar axis c. Its non-polar parent is taken as the cubic fluorite", "condition": "a bulk crystal strained across its polar axis, by −3% along a and 0% along b, with c relaxed, as in a film", "wall": "180° wall on (010), with the tetragonal pattern kept and the polar layers shifted by half a cell", "domains": "B is A under the operation (a,−b,−c) about a cation's site of the cubic fluorite. The tetragonal pattern is the oxygen columns' alternating shift along a.", "route": "As the wall moves, each oxygen stays within its own tetrahedron of cations.", "method": "Plane-wave PAW DFT at 0 K, with no applied field and no zero-point energy, in our DFT code, whose builds are named with the runs below. The main method is r²SCAN+rVV10, on whose forces the structures were relaxed. The periodic cell has 132 sites and two walls, and is 55 Å long. Its first two vectors are the single domain's, and its third was free, under that domain's own stress, so that the energies are enthalpies. The two domains were joined at a plane and relaxed, from 1 start. The learned potential PET-MAD then relaxed 15 shaken or shifted copies of one wall, and DFT tried 1 of the other forms that it found. The step is a climbing elastic band of 7 images, on which one wall moves by 5.02 Å to its next like place, everywhere at once. PET-MAD relaxed 6 starting paths, and DFT 1 of them, with steps that the potential proposed. For those starts and steps, a rough term for long-range electric fields was added to the potential. All that was done again in r²SCAN and PBEsol, each from its own relaxed crystal. The values in LDA and HSE06 are single points on the main method's structures, stretched to each one's own lattice, which tend to agree better than separate relaxations would. Our DFT code's energies are on a 4×4×1 k-mesh through Γ, where the relaxations had it shifted, at a cutoff of 540 eV (510 in HSE06). Its search for lower electronic states was on for each of those points, which were closed shells, without spin. A real wall moves far more easily, by small nuclei and with the help of heat.", "numerical_checks": "In a few early wurtzites and PbTiO₃, VASP's wall energies and barriers on the same structures lay within 3% of these. In 19 walls a search three times as wide changed no energy by over 0.1%, and lowered no barrier by over 3.4 mJ/m² (7%). In short cells of 17 wurtzites and PbTiO₃ the RPA's wall energies lay 3 to 14% over r²SCAN's, and its barriers within 9%. In AgI, CuI and CuBr its energies were 25 to 290% higher, and its barriers up to 41%. In nine fluorites its energies lay within 3%, but for the Pbca wall's, which were about 10 mJ/m² (35 to 71%) lower, and its barriers were up to 54% higher. In longer cells GaN's values moved by under 1%, and the energy and barrier of PbTiO₃'s 90° wall by 1.5 and 11%.", "series": ["The 180° wall on (010), with the tetragonal pattern kept and the polar layers shifted by half a cell, moving so that each oxygen stays within its own tetrahedron of cations, in bulk HfO₂ that is strained across its polar axis, changing the strain along a"], "lab_check": "No measured wall energy, barrier or binding energy was found for HfO₂ or ZrO₂, so these values are unchecked. Of the first twelve 180° walls calculated in Hf₀.₅Zr₀.₅O₂, the main method's lowest is the one that is locally Pbca, which is the one that has been imaged (PMC8814215). That is a weak test, since earlier calculations agree. A preprint's line scans find more La at two of HfO₂'s walls than in the domains (arXiv:2603.15041), and our mark, set beforehand, was that La paired with a vacancy binds by over 0.05 eV at more than half of the walls. It does so at four of the six that were calculated, one of them by only 0.07 eV, and the other two give no binding, since the vacancy hops. That too is weak, as it tests only a sign, and our rule for telling a hop was settled after those runs.", "wall_energy_mJ_per_m2": {"r²SCAN+rVV10": 393.5, "r²SCAN": 380.5, "PBEsol": 357.0, "LDA": 362.1, "HSE06": 352.6}, "barrier_to_one_step_mJ_per_m2": {"r²SCAN+rVV10": 103.5, "r²SCAN": 113.3, "PBEsol": 93.7, "LDA": 77.0, "HSE06": 94.5}, "agreement": "The methods agree on the sign of the wall's energy, and span 10% of the largest value. The methods agree on the sign of the barrier, and span 32% of the largest value.", "frame": "The wall lies in the xy plane, with the domain A above it and B below, and a step moves it upwards, so that B grows. From the non-polar parent, A's cations are shifted against its anions towards +x, and B's towards −x, and at a 90° wall both towards +z as well. A row is a line of atoms along x.", "in_r²SCAN+rVV10": {"single_domain": {"lattice_Å": {"a": 5.074, "b": 5.018, "c": 5.092}, "tensile_stress_GPa": {"a": -12.3, "b": -4.1, "c": 0.0}, "change_of_polarisation_as_the_wall_passes_by_Berry_phases_µC_per_cm2": 116.4}, "expansion_across_the_wall_pm": 6, "offset_of_A's_cation_lattice_from_B's_along_x_and_y_pm": [-4, 0], "rows_across_the_wall": {"columns": "element, height above the wall (Å), shift along x (Å) from the middle of its four cations in the cubic parent", "rows": ["O -8.8 0.569", "O -8.8 0.574", "O -6.3 0.015", "O -6.3 0.013", "O -3.8 0.467", "O -3.8 0.533", "O -1.3 0.078", "O -1.3 -0.045", "O 1.3 -0.078", "O 1.3 0.045", "O 3.8 -0.467", "O 3.8 -0.533", "O 6.3 -0.015", "O 6.3 -0.013", "O 8.8 -0.571", "O 8.8 -0.575"]}, "bonds_and_charges": {"about": "An ion's neighbours are the counter-ions within 1.27 times the mean of its three shortest bonds.", "in_a_domain": {"Hf": {"ions_by_number_of_neighbours": {"7": 4}, "shortest_mean_longest_bond_Å": [2.023, 2.129, 2.211], "least_and_most_Bader_charge": [2.73, 2.73]}, "O": {"least_and_most_Bader_charge": [-1.37, -1.36]}}, "within_2.9_Å_of_the_wall": {"Hf": {"ions_by_number_of_neighbours": {"7": 4, "8": 2}, "shortest_mean_longest_bond_Å": [2.021, 2.159, 2.357], "least_and_most_Bader_charge": [2.74, 2.74]}, "O": {"least_and_most_Bader_charge": [-1.38, -1.36]}}, "the_same_at_the_top_of_the_step": {"Hf": {"ions_by_number_of_neighbours": {"8": 4}, "shortest_mean_longest_bond_Å": [2.046, 2.201, 2.437], "least_and_most_Bader_charge": [2.74, 2.75]}, "O": {"least_and_most_Bader_charge": [-1.38, -1.35]}}}, "step": {"wall's_area_in_the_cell_Å2": 25.8, "images'_energies_meV": [0, 48, 132, 167, 166, 167, 129, 50, 0], "share_of_the_step's_dipole_by_formal_charges": [0.0, 0.11, 0.24, 0.4, 0.5, 0.6, 0.76, 0.89, 1.0], "furthest_move": "O, by 0.82 Å", "order": "The cell's 4 moving rows go one after another.", "field_that_would_tilt_every_image_below_the_start_to_first_order_MV_per_cm": 5.8}}, "in_r²SCAN": {"lattice_Å": {"a": 5.089, "b": 5.03, "c": 5.105}, "tensile_stress_GPa": {"a": -12.0, "b": -3.9, "c": 0.0}, "change_of_polarisation_as_the_wall_passes_by_Berry_phases_µC_per_cm2": 113.8}, "in_PBEsol": {"lattice_Å": {"a": 5.071, "b": 5.018, "c": 5.092}, "tensile_stress_GPa": {"a": -11.7, "b": -3.9, "c": 0.0}, "change_of_polarisation_as_the_wall_passes_by_Berry_phases_µC_per_cm2": 117.0}, "band_edges": {"about": "On the k-mesh, with the potentials lined up in the middles of the domains.", "r²SCAN+rVV10": {"gap_of_a_single_domain_eV": 4.926, "gap_of_the_cell_with_walls_eV": 4.865, "shifts_of_its_valence_and_conduction_edges_eV": [0.05, -0.01]}, "HSE06": {"gap_of_a_single_domain_eV": 6.069, "gap_of_the_cell_with_walls_eV": 6.008, "shifts_of_its_valence_and_conduction_edges_eV": [0.06, -0.01]}}, "structure_in_r²SCAN+rVV10": {"about": "The atoms within 5.5 Å of the plane where the domains were joined, in Å.", "cell": [[5.092, 0.0, 0.0], [0.0, 5.074, 0.0], [0.001, -0.002, 55.305]], "atoms": ["Hf 0.016 0.150 -5.121", "Hf 2.562 2.389 -5.121", "O 1.788 0.712 -4.094", "O 4.334 1.827 -4.093", "O 1.853 3.237 -3.450", "O 4.400 4.376 -3.450", "Hf 0.078 2.654 -2.449", "Hf 2.624 -0.115 -2.449", "O 1.393 1.407 -1.321", "O 3.939 1.131 -1.319", "O 1.270 4.005 -1.192", "O 3.816 3.608 -1.192", "Hf 0.005 0.040 0.006", "Hf 2.552 2.496 0.005", "O 1.164 1.129 1.331", "O 3.711 1.405 1.329", "O 1.287 3.606 1.202", "O 3.833 4.003 1.203", "Hf -0.067 2.652 2.460", "Hf 2.479 -0.118 2.460", "O 0.769 1.824 4.104", "O 3.315 0.710 4.104", "O 0.703 4.374 3.461", "O 3.249 3.234 3.461", "Hf -0.007 0.148 5.132", "Hf 2.539 2.386 5.132"]}, "run_times": ["r²SCAN+rVV10 relaxation of the unit cell in our DFT code, with starts or steps proposed by the learned potential PET-MAD, and its Berry phases, 2 runs (12 atoms): 73 to 250 s each on 8 vCPUs (AMD EPYC, Intel Xeon).", "r²SCAN+rVV10 relaxations and elastic bands of a clean wall in our DFT code, with starts or steps proposed by the learned potential PET-MAD and a rough term for long-range fields (132 atoms): 11,163 s on 16 vCPUs (Intel Xeon).", "r²SCAN+rVV10 single points in our DFT code, with a search for lower electronic states (132 atoms): 3,286 s on 16 vCPUs (Intel Xeon).", "LDA relaxation of the unit cell in our DFT code, with starts or steps proposed by the learned potential PET-MAD, and its Berry phases, 2 runs (12 atoms): 55 to 167 s each on 8 vCPUs (AMD EPYC, Intel Xeon).", "LDA single points in our DFT code, with a search for lower electronic states (132 atoms): 305 s on 16 vCPUs (Intel Xeon).", "HSE06 relaxation of the unit cell in our DFT code, with starts or steps proposed by the learned potential PET-MAD, 2 runs (12 atoms): 63 to 138 s each on 8 vCPUs (AMD EPYC, Intel Xeon).", "HSE06 single points in our DFT code, with a search for lower electronic states (132 atoms): 19,331 s on 32 vCPUs (Intel Xeon).", "r²SCAN relaxation of the unit cell in our DFT code, with starts or steps proposed by the learned potential PET-MAD, and its Berry phases, 2 runs (12 atoms): 61 to 193 s each on 8 vCPUs (AMD EPYC, Intel Xeon).", "r²SCAN relaxations and elastic bands of a clean wall in our DFT code, with starts or steps proposed by the learned potential PET-MAD and a rough term for long-range fields (132 atoms): 5,786 s on 16 vCPUs (Intel Xeon).", "r²SCAN single points in our DFT code, with a search for lower electronic states (132 atoms): 1,015 s on 16 vCPUs (AMD EPYC).", "PBEsol relaxation of the unit cell in our DFT code, with starts or steps proposed by the learned potential PET-MAD, and its Berry phases, 2 runs (12 atoms): 63 to 223 s each on 8 vCPUs (AMD EPYC, Intel Xeon).", "PBEsol relaxations and elastic bands of a clean wall in our DFT code, with starts or steps proposed by the learned potential PET-MAD and a rough term for long-range fields (132 atoms): 7,379 s on 16 vCPUs (Intel Xeon).", "PBEsol single points in our DFT code, with a search for lower electronic states (132 atoms): 405 s on 16 vCPUs (AMD EPYC)."]}